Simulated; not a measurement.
{"formula": "In5GaBi", "space_group": "P4/mmm", "property": "electric field gradients and quadrupole couplings", "method": {"name": "r²SCAN", "program": "dft", "known_error": "In our tests on 74 crystals, 83 quadrupole couplings of various elements lay typically 10% from the measured ones, and within 25% four times in five, though small ones can be far off."}, "notes": ["The gradients are for atoms at rest. Vzz is the tensor's principal value of largest size. A coupling is the size of eQVzz/h, for the isotope's tabulated quadrupole moment Q (Stone, IAEA, INDC(NDS)-0833, 2021, and for Bi arXiv:2503.19488). A site's number counts its element's sites in the structure's order. The gradients are calculated with harder PAW data than usual, which can change the gradients at elements other than Bi by about a tenth.", "Spin–orbit coupling is left out, which can move the gradients at and beside In and Bi. In our tests it moved some heavy elements' by next to nothing, and Bi's in Bi₂Se₃ by over half."], "caution": "Some of these results are doubtful; see the notes after them.", "structure": {"cell": {"a": 4.557, "c": 9.088}, "sites": [["In", "1a", 0, 0, 0], ["In", "4i", 0, 0.5, 0.2957], ["Ga", "1d", 0.5, 0.5, 0.5], ["Bi", "1c", 0.5, 0.5, 0]], "relaxed_in": "r²SCAN", "starting_structure": "a calculated one from the Alexandria database"}, "values": {"sites": {"In1": {"Vzz_1e21_V_per_m2": 5.42, "asymmetry": 0.0, "isotope": "115In", "quadrupole_coupling_size_MHz": 101, "highest_NQR_line_MHz": 16.9}, "In2": {"Vzz_1e21_V_per_m2": -5.61, "asymmetry": 0.47, "isotope": "115In", "quadrupole_coupling_size_MHz": 105, "highest_NQR_line_MHz": 17.1}, "Ga": {"Vzz_1e21_V_per_m2": 0.1, "asymmetry": 0.0, "isotope": "69Ga", "quadrupole_coupling_size_MHz": 0.401, "highest_NQR_line_MHz": 0.201}, "Bi": {"Vzz_1e21_V_per_m2": 1.52, "asymmetry": 0.0, "Vzz_axis": "along c", "isotope": "209Bi", "quadrupole_coupling_size_MHz": 15.6, "highest_NQR_line_MHz": 2.59}}}, "ground_state": {"method": "r²SCAN", "program": "dft", "energy_above_hull_meV_per_atom": 89, "magnetic_order": "none"}, "notes_on_the_results": {"notes": ["At Bi, a coarser mesh of k-points changes the gradient by 23%.", "By Löwdin's projections, Bi's p orbital along the axis of Vzz holds 0.99 electrons, and the two across it 1.00 each on average. These counts move charge from anions to cations, so they compare only between sites with like neighbours, and to about 0.03 electron. In our tests an imbalance of under 0.2 electron followed the gradient poorly.", "At In1, In2 and Ga, a coarser mesh of k-points may change the gradient by up to a quarter, or by 0.04 × 10²¹ V/m² where it is small."]}, "run_times": {"this_property": ["r²SCAN single point with electric field gradients (7 atoms, 2,028 k-points, 800 eV cutoff): 28 s on 16 vCPUs (AMD EPYC).", "r²SCAN single point with electric field gradients (7 atoms, 980 k-points, 800 eV cutoff): 61 s on 4 vCPUs (AMD EPYC).", "r²SCAN single point (7 atoms, 486 k-points): 21 s on 4 vCPUs (AMD EPYC).", "Together these used 13 vCPU-minutes."]}}